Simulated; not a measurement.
{"step": "Al(CH3)Cl2* → Al(CH3)Cl* + Cl*", "face": "Rh(211)", "about": "Part of a network of reactions for the thermal atomic layer deposition of Rh on itself. The slab was cut from the crystal at rev-vdW-DF2's lattice (a = 3.811 Å), and is 8.4 Å thick, with its lowest 50% of atoms held. It has (111) terraces three atoms wide, between (100) steps. In rev-vdW-DF2's tests of this slab with Cl, CO and an adatom, a finer k-mesh than the energies' moved an energy of adsorption by up to 0.02 eV (1.3%), a wider cell (where the site was the same) by 0.006 eV (0.4%), and more held layers by 0.03 eV (1.7%), where the percentages are of those energies' mean size. The clean slab has no moment in rev-vdW-DF2, but r²SCAN+rVV10 has a magnetic state that is 2 meV an atom lower, which isn't used.", "method": "Plane-wave PAW DFT in our DFT code. rev-vdW-DF2 made the structures and vibrations, from starts that learned potentials proposed, and r²SCAN+rVV10, optB88-vdW and RPBE are single points on those structures. optB88-vdW is close kin to rev-vdW-DF2, so their agreement shows little, and RPBE has no dispersion, so it binds large fragments too weakly. A star marks what is adsorbed. Each fragment is alone in its cell on a clean face, where a film that grows is crowded and rough. Energies are electronic, with no zero-point energy unless they say so. The slab is Rh72, with its lowest 36 atoms held, in a cell of 1.07 nm² by 25 Å, with a dipole correction. Its k-mesh is 2×2 shifted for structures and 3×3 for energies, which are extrapolated from a Gaussian smearing of 0.2 eV. Each energy had a search for lower electronic states. rev-vdW-DF2's also tested for a magnet, and the other methods have spin only where it found one. Wavenumbers are with the slab held still, so by the reduced mass the stretch of a bond to one of its atoms is too low, by up to about half where that atom is much the lighter. Reactants and products are each at their lowest found, and apart, from runs that aren't among those timed here. Free molecules and solids were relaxed in rev-vdW-DF2 too, in cells and meshes of their own, and each method has one cutoff for them and the slab. Atoms count as bonded within 1.22 times the sum of their covalent radii plus 0.1 Å, and hollows of different stacking aren't told apart.", "search": "The learned potential PET-MAD began 18 scans and 40 guesses with the bonds half made, and refined the lowest, which it also tried at 24 other places. Another learned potential climbed from 32 copies of the lowest tops. DFT tried 2 of the lowest paths, and a lower one may exist. Moves between sites and conformers are taken to be faster than the step. One calculator jumped between all these structures, which is the likely cause of any warning on its trajectory's energy.", "known_errors": ["Against 15 barriers of small molecules on Ru, Rh, Ir and NiAl, derived from measurements (three are those of functionals that match molecular beams, one of them RPBE), the mean absolute error was 0.41 eV (46% of the mean size) in rev-vdW-DF2, 0.50 (55%) in r²SCAN+rVV10, 0.35 (39%) in optB88-vdW and 0.16 (18%) in RPBE. On average rev-vdW-DF2 put the 7 from the gas 0.56 eV (77%) too low, the 5 splittings on the surface 0.29 eV (31%) too low and the 3 recombinations 0.28 eV (22%) too high. In rev-vdW-DF2, 29 differences between them of over 0.2 eV (0.87 on average) were 58% off, and 86% had the right sign. So rev-vdW-DF2 missed our pass mark (0.2 eV and 25%, with differences under 50% off and 85% right in sign). RPBE met it. Trends between faces are barely tested. No measured case had a halogen, a precursor or a large ligand, or was on Mo or a silicide.", "In all 26 whole reactions that were checked against tabulated enthalpies (of metal halides, carbonyls and RuO₄), all four methods put the way from the gaseous precursor to the film too far uphill, by a mean 1.6 to 1.9 eV a molecule (47% to 57% of the mean size). Their spread doesn't show this error, and how it's shared among the steps is unknown.", "A random 162 steps were searched again on PET-MAD alone, about three times as hard and from another seed. In rev-vdW-DF2 its top was over 0.1 eV lower (about 14% of a typical barrier) in 24, and that much higher in 11. Only 10 of the lower ones were converged saddles that lead to the products, and those were at most 0.5 eV lower.", "As a test of the program alone, VASP made r²SCAN+rVV10 single points on the same structures for 1099 steps of smaller fragments without spin. Its barriers differed from our DFT code's by a mean 0.004 eV (0.6% of their mean size), and by at most 0.03."], "outcome": "The top is a saddle that was converged on DFT's forces, with a negative curvature along its mode. DFT relaxations from its two sides gave the structures before and after it. Those could stop at 0.05 eV/Å, so either may be a shelf and no true minimum.", "top_above_the_reactants_eV": {"rev-vdW-DF2": 0.04, "r²SCAN+rVV10": 0.05, "optB88-vdW": 0.05, "RPBE": 0.05, "range": "0.01 eV, of values near zero (0.01 eV without RPBE)"}, "top_above_the_free_molecule_eV": {"rev-vdW-DF2": -2.74, "r²SCAN+rVV10": -3.25, "optB88-vdW": -2.63, "RPBE": -1.3, "range": "1.95 eV, 79% of their mean size (0.62 eV without RPBE)", "signs": "agree"}, "reaction_energy_eV": {"rev-vdW-DF2": -0.39, "r²SCAN+rVV10": -0.35, "optB88-vdW": -0.35, "RPBE": -0.44, "range": "0.09 eV, 24% of their mean size (0.04 eV without RPBE)", "signs": "agree"}, "rates": {"about": "By transition-state theory, at kT/h over the highest in free energy of the top and the two sides, with no tunnelling, diffusion or count of equivalent paths. Where two fragments meet, a constant is per site, and is to be multiplied by both coverages. The adsorbate's atoms vibrate harmonically on a rigid slab, with imaginary modes and those under 50 cm⁻¹ raised to that, which understates the entropy of what is loosely bound.", "°C": [200, 300, 400], "forward": {"rev-vdW-DF2_zero_point_change_to_the_top_eV": -0.01, "rev-vdW-DF2_prefactor_over_the_top_at_300_°C_per_s": "1.5e+12", "log10_rate_constant_per_s": {"rev-vdW-DF2": [11.8, 11.9, 12.0], "r²SCAN+rVV10": [11.7, 11.8, 11.9], "optB88-vdW": [11.8, 11.8, 11.9], "RPBE": [11.8, 11.8, 11.9], "range": [0.1, 0.1, 0.1], "range_without_RPBE": [0.1, 0.1, 0.1]}}, "backward": {"rev-vdW-DF2_zero_point_change_to_the_top_eV": 0.0, "rev-vdW-DF2_prefactor_over_the_top_at_300_°C_per_s": "2.0e+12", "log10_rate_constant_per_s": {"rev-vdW-DF2": [7.7, 8.5, 9.1], "r²SCAN+rVV10": [8.0, 8.8, 9.3], "optB88-vdW": [8.0, 8.8, 9.3], "RPBE": [7.1, 8.0, 8.7], "range": [0.9, 0.8, 0.6], "range_without_RPBE": [0.3, 0.3, 0.2]}}, "from_the_gas": {"about": "Of an ideal gas that is trapped at every collision, and then either leaves or takes this step, on 15 sites a nm².", "collisions_per_site_and_s_at_10_Pa": [7600.0, 6900.0, 6400.0], "log10_chance_per_collision": {"rev-vdW-DF2": [0.0, 0.0, 0.0], "r²SCAN+rVV10": [0.0, 0.0, 0.0], "optB88-vdW": [0.0, 0.0, 0.0], "RPBE": [0.0, 0.0, 0.0], "range": [0.0, 0.0, 0.0], "range_without_RPBE": [0.0, 0.0, 0.0]}}}, "in_rev-vdW-DF2": {"apart": {"Al(CH3)Cl2*": "Al to 5 Rh; C to 1 Rh; Cl to 1 Rh (×2)", "Al(CH3)Cl*": "Al to 5 Rh; C to 1 Rh; Cl to 1 Rh", "Cl*": "Cl to 2 Rh"}, "along_the_path": {"before": {"eV_against_the_top_on_the_structures_mesh": -0.04, "parting_Al1–Cl7_Å": 2.34, "bonded": "Al to 5 Rh; C to 1 Rh; Cl to 1 Rh (×2)"}, "top": {"eV_against_the_top_on_the_structures_mesh": 0.0, "parting_Al1–Cl7_Å": 2.59, "bonded": "Al to 5 Rh; C to 1 Rh; Cl to 1 Rh (×2)"}, "after": {"eV_against_the_top_on_the_structures_mesh": -0.32, "parting_Al1–Cl7_Å": 3.69, "bonded": "Al to 5 Rh; C to 1 Rh; Cl to 1 Rh; Cl to 2 Rh"}}, "at_the_top": {"bonds_to_the_slab_Å": {"Al1–Rh(s)": [2.51, 2.52, 2.62, 2.63, 2.73], "C2–Rh(s)": [2.2], "Cl6–Rh(s)": [2.44], "Cl7–Rh(s)": [2.38]}, "own_bonds_Å": {"Al1–C2": 2.22, "C2–H3": 1.1, "C2–H4": 1.1, "C2–H5": 1.12, "Al1–Cl6": 2.28, "Al1–Cl7": 2.59}, "bader_charge_e": 0.51, "bader_charges_e": {"Al1": 2.12, "C2": -0.45, "H3": 0.04, "H4": 0.04, "H5": -0.02, "Cl6": -0.65, "Cl7": -0.56}, "work_function_eV": {"clean": 5.15, "with_it": 5.09}, "d_band_centre_of_the_bonded_atoms_when_clean_eV": -1.76, "largest_move_of_a_slab_atom_Å": 0.27, "wavenumbers_cm-1": "84i 62 84 99 129 158 189 205 233 239 257 373 408 611 699 1209 1348 1401 2783 2904 3018", "structure_Å": "Al1 0.00 0.00 0.76; C2 1.27 1.54 1.73; H3 2.33 1.76 1.92; H4 0.63 2.31 2.17; H5 1.15 0.62 2.37; Cl6 -1.77 0.19 2.19; Cl7 0.92 -2.12 1.95; Rh(s) -1.13 0.98 -1.40; Rh(s) 0.99 -0.76 -1.43; Rh(s) 1.30 1.78 -0.46; Rh(s) -2.54 -0.73 0.07; Rh(s) -0.45 -2.48 0.03"}}, "notes": ["No barrier was sought between the gas and its adsorbed state."], "run_times": ["a search for a fragment's poses with the learned potential PET-MAD (79 atoms): 1,117 s on 16 vCPUs (Intel Xeon).", "a search for a step's saddles with the learned potential PET-MAD (79 atoms): 1,565 s on 16 vCPUs (Intel Xeon).", "rev-vdW-DF2 search for a saddle and its ends in our DFT code, with the learned potential PET-MAD choosing the steps (79 atoms): 920 s on 16 vCPUs (Intel Xeon).", "rev-vdW-DF2 relaxation of a slab in our DFT code (72 atoms): 34 s on 16 vCPUs (AMD EPYC).", "rev-vdW-DF2 single point on a slab in our DFT code, with a search for lower electronic states, 3 runs (72 to 79 atoms): 25 to 506 s each on 16 vCPUs (AMD EPYC, Intel Xeon).", "r²SCAN+rVV10 single point on a slab in our DFT code, with a search for lower electronic states, 2 runs (72 to 79 atoms): 122 to 166 s each on 16 vCPUs (AMD EPYC).", "optB88-vdW single point on a slab in our DFT code, with a search for lower electronic states, 2 runs (72 to 79 atoms): 38 to 91 s each on 16 vCPUs (AMD EPYC, Intel Xeon).", "RPBE single point on a slab in our DFT code, with a search for lower electronic states, 2 runs (72 to 79 atoms): 29 to 57 s each on 16 vCPUs (AMD EPYC).", "searches for saddles and their ends with a learned potential, and not DFT (79 atoms): 30 s on one shared H100.", "rev-vdW-DF2 force constants of an adsorbate by finite differences in our DFT code, 2 runs (79 atoms): 351 to 461 s each on 16 vCPUs (AMD EPYC)."]}